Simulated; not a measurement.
{"formula": "C10H5ClO3", "space_group": "P-1", "property": "band gap", "method": {"name": "HSE06, without phonons or spin–orbit coupling, but for the values that name the coupling", "program": "dft", "known_error": ""}, "notes": ["HSE06's band edges were sought on its k-mesh, at points where the ground state's bands lie at or near their edges, and where its own levels pointed to a narrower gap. So a place that symmetry doesn't fix is usually taken from those bands, and is only rough.", "Coordinates of k are in the reciprocal axes of the conventional cell."], "structure": {"cell": {"a": 6.527, "b": 6.77, "c": 10.173, "alpha": 71.17, "beta": 85.38, "gamma": 69.55}, "sites": [["C", "2i", 0.0257, 0.1973, 0.3497], ["C", "2i", 0.0502, 0.2933, 0.6952], ["C", "2i", 0.0713, 0.2623, 0.8437], ["C", "2i", 0.0731, 0.7433, 0.9255], ["C", "2i", 0.1186, 0.7199, 0.07], ["C", "2i", 0.1411, 0.2046, 0.1203], ["C", "2i", 0.1928, 0.171, 0.2574], ["C", "2i", 0.1902, 0.7466, 0.6953], ["C", "2i", 0.2406, 0.7187, 0.8309], ["C", "2i", 0.2713, 0.2202, 0.8987], ["H", "2i", 0.0634, 0.1795, 0.4556], ["H", "2i", 0.1194, 0.6541, 0.3448], ["H", "2i", 0.3608, 0.1271, 0.2908], ["H", "2i", 0.4165, 0.2115, 0.8382], ["H", "2i", 0.4071, 0.6739, 0.8672], ["O", "2i", 0.2054, 0.2637, 0.6198], ["O", "2i", 0.3019, 0.6908, 0.1123], ["O", "2i", 0.3112, 0.1876, 0.0312], ["Cl", "2i", 0.3963, 0.7113, 0.5783]], "relaxed_in": "r²SCAN+rVV10", "starting_structure": "a measured one from the Crystallography Open Database"}, "values": {"band_gap_eV": 3.65, "gap_type": "indirect", "valence_top_at": "Γ", "conduction_bottom_at": "near k = (0.23, 0.29, 0.01)", "least_direct_gap_eV": 3.69, "least_direct_gap_at": "Γ", "band_gap_with_spin_orbit_eV": 3.65}, "ground_state": {"method": "r²SCAN+rVV10", "program": "dft", "energy_above_hull_meV_per_atom": 308, "band_gap_eV": 2.76, "magnetic_order": "none"}, "notes_on_the_results": {"notes": ["Spin–orbit coupling doesn't change the gap in r²SCAN on this structure, and so is taken not to change HSE06's."]}, "run_times": {"this_property": ["HSE06 single point with band energies (38 atoms, 24 k-points, bands at 6 k-points): 29 s on 16 vCPUs (AMD EPYC).", "r²SCAN single point, 2 runs (38 atoms): 5 s (24 k-points) and 14 s (120 k-points) on 16 vCPUs (AMD EPYC).", "r²SCAN single point with band energies, 3 runs (38 atoms, 24 k-points): from 9 s (bands at 44 k-points) to 18 s (bands at 104 k-points) on 16 vCPUs (AMD EPYC), summing to 37 s.", "r²SCAN+SOC single point with band energies (38 atoms, 24 k-points, with a search for the band edges over many further k-points): 20 s on 16 vCPUs (AMD EPYC).", "Together these used 28 vCPU-minutes.", "Of these, the runs added for a study of the band edges with spin–orbit coupling (methods run: r²SCAN, r²SCAN+SOC) used 20 vCPU-minutes.", "A calculation may also rest on runs that weren't added for it."]}}